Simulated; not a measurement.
{"formula": "Sc4Ag2InAl", "space_group": "R-3m", "property": "relaxed structure and formation energy", "method": {"name": "r²SCAN", "program": "dft", "known_error": "On alloys and other crystals with few anions or none in our tests, it missed measured formation enthalpies by 0.05 eV per atom and volumes by 1.5% on average. Its competing phases and elements may have used any of our builds. Put on one zero, their energies agreed within 0.13 meV per atom in nine of ten, but about one magnetic run in fifty ended in another state."}, "notes": ["A learned potential took the relaxation's first steps, and DFT finished it. No distortion of lower symmetry was looked for, except any that an order of spins or orbitals brings, so the crystal may be unstable against one.", "The hull is built from a list of measured and predicted phases of these elements, in the same method. Most of those were relaxed by a learned potential and then loosely by DFT, which in a few left the potential's cell as it was.", "In our tests the cohesive energies of 22 transition metals missed by 0.4 eV per atom on average, and a compound carries its elements' errors in proportion.", "The states at the Fermi level are averaged over about 0.1 eV.", "A label such as Sc1 counts that element's sites, in the structure's order.", "Our list of phases has no other structure of this formula, so none was compared."], "structure": {"cell": {"a": 4.882, "c": 23.975}, "sites": [["Sc", "6c", 0, 0, 0.1268], ["Sc", "6c", 0, 0, 0.3772], ["Ag", "6c", 0, 0, 0.2477], ["In", "3a", 0, 0, 0], ["Al", "3b", 0, 0, 0.5]], "relaxed_in": "r²SCAN", "before_relaxation": {"source": "a calculated one from the Alexandria database", "space_group": "R-3m", "cell": {"a": 4.903, "c": 24.031}, "sites": [["Sc", "6c", 0, 0, 0.1273], ["Sc", "6c", 0, 0, 0.3775], ["Ag", "6c", 0, 0, 0.2488], ["In", "3a", 0, 0, 0], ["Al", "3b", 0, 0, 0.5]]}}, "values": {"formation_energy_eV_per_atom": -0.398, "energy_above_hull_meV_per_atom": 10, "cohesive_energy_eV_per_atom": 3.88, "band_gap_eV": 0.0, "states_at_fermi_level_per_eV_per_atom": 0.6, "unenhanced_sommerfeld_coefficient_mJ_per_K2_per_mol_of_atoms": 1.42, "density_g_per_cm3": 5.41, "volume_Å3_per_atom": 20.62, "magnetic_order": "none", "dimensions_of_bonding": 3, "is_polar": false, "nearest_neighbours_Å": {"Sc–Ag": 2.9, "Sc–Al": 2.94, "Sc–In": 3.01}, "neighbours": {"Sc1": "4 Ag (1 at 2.90 and 3 at 2.99 Å), 3 Al at 2.98 Å, 1 In at 3.04 Å and 6 Sc (3 at 3.40 and 3 at 3.45 Å)", "Sc2": "1 Al at 2.94 Å, 4 Ag (3 at 2.99 and 1 at 3.10 Å), 3 In at 3.01 Å and 6 Sc (3 at 3.45 and 3 at 3.52 Å)", "Ag": "8 Sc (1 at 2.90, 6 at 2.99 and 1 at 3.10 Å), 3 Al at 3.42 Å and 3 In at 3.49 Å", "In": "8 Sc (6 at 3.01 and 2 at 3.04 Å) and 6 Ag at 3.49 Å", "Al": "8 Sc (2 at 2.94 and 6 at 2.98 Å) and 6 Ag at 3.42 Å"}, "lowest_mixture_of_other_formulas": [{"formula": "ScAg2", "space_group": "I4/mmm", "share_of_atoms": 0.375, "formation_energy_eV_per_atom": -0.292, "structure_is_from": "the Materials Project"}, {"formula": "Sc2In", "space_group": "P6_3/mmc", "share_of_atoms": 0.375, "formation_energy_eV_per_atom": -0.477, "structure_is_from": "the Materials Project"}, {"formula": "ScAl", "space_group": "Pbam", "share_of_atoms": 0.25, "formation_energy_eV_per_atom": -0.479, "structure_is_from": "OQMD"}], "energy_above_that_mixture_meV_per_atom": 10}, "notes_on_the_results": {"notes": ["The formation energy is relative to hcp Sc (ferromagnetic in r²SCAN, unlike the real metal; the moments lower that metal by about 40 meV per Sc atom), fcc Ag, tetragonal In and fcc Al.", "The relaxed crystal is itself among the listed phases, one from Alexandria.", "No lower state came from starting with parallel or opposed spins."]}, "run_times": {"relaxation_and_ground_state": ["The learned potential PET-MAD, first guess at the structure, which DFT may not use (8 atoms): 9 s on 4 vCPUs (AMD EPYC).", "r²SCAN single point, 11 runs: from 11 s (8 atoms, 64 k-points, spin-polarised) to 37 s (16 atoms, 98 k-points, spin-polarised, light settings) on 4 vCPUs (Intel Xeon), summing to 3.8 min.", "r²SCAN relaxation (8 atoms, 256 k-points, 4 steps): 25 s on 4 vCPUs (Intel Xeon).", "r²SCAN single point with band energies (8 atoms, 256 k-points, bands at 154 k-points): 12 s on 16 vCPUs (Intel Xeon).", "Together these used 21 vCPU-minutes."]}}